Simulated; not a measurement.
{"formula": "Zr5Mn7", "space_group": "P-1", "property": "relaxed structure and formation energy", "method": {"name": "r²SCAN", "program": "dft", "known_error": "On magnetic metals in our tests, it missed measured formation enthalpies by 0.08 eV per atom and volumes by 2% on average. Its competing phases and elements may have used any of our builds. Put on one zero, their energies agreed within 0.13 meV per atom in nine of ten, but about one magnetic run in fifty ended in another state."}, "notes": ["A learned potential took the relaxation's first steps, and DFT finished it. No distortion of lower symmetry was looked for, except any that an order of spins or orbitals brings, so the crystal may be unstable against one.", "The hull is built from a list of measured and predicted phases of these elements, in the same method. Most of those were relaxed by a learned potential and then loosely by DFT, which in a few left the potential's cell as it was.", "In our tests the cohesive energies of 22 transition metals missed by 0.4 eV per atom on average, and a compound carries its elements' errors in proportion.", "The states at the Fermi level are averaged over about 0.1 eV.", "A label such as Zr1 counts that element's sites, in the structure's order.", "The formation energy is relative to ω-Zr (lower in r²SCAN than its usual form) and antiferromagnetic δ-Mn (lower in r²SCAN than its usual form).", "A non-collinear magnetic order, of which none was calculated, may be lower.", "r²SCAN can give a metal moments that are too large, or that the real one lacks, and can choose the wrong order.", "r²SCAN's large moments on Mn made several metals' volumes over 5% too large in our tests."], "structure": {"cell": {"a": 5.267, "b": 5.303, "c": 8.7, "alpha": 89.6, "beta": 88.28, "gamma": 60.51}, "sites": [["Zr", "1a", 0, 0, 0], ["Zr", "2i", 0.3452, 0.3339, 0.9361], ["Zr", "2i", 0.3566, 0.3204, 0.564], ["Mn", "1b", 0, 0, 0.5], ["Mn", "2i", 0.1616, 0.6648, 0.2631], ["Mn", "2i", 0.166, 0.1898, 0.2577], ["Mn", "2i", 0.3435, 0.8259, 0.7404]], "relaxed_in": "r²SCAN", "before_relaxation": {"source": "a guess, made by putting other elements into another crystal's structure, and relaxing or resizing it with learned potentials", "space_group": "P-3m1", "cell": {"a": 5.362, "c": 8.543}, "sites": [["Zr", "1a", 0, 0, 0], ["Zr", "2d", "1/3", "2/3", 0.0647], ["Zr", "2d", "1/3", "2/3", 0.438], ["Mn", "1b", 0, 0, 0.5], ["Mn", "6i", 0.1725, 0.8275, 0.7445]]}}, "values": {"formation_energy_eV_per_atom": -0.102, "energy_above_hull_meV_per_atom": 47, "cohesive_energy_eV_per_atom": 4.36, "band_gap_eV": 0.0, "states_at_fermi_level_per_eV_per_atom": 0.87, "unenhanced_sommerfeld_coefficient_mJ_per_K2_per_mol_of_atoms": 2.04, "density_g_per_cm3": 6.6, "volume_Å3_per_atom": 17.62, "magnetic_order": "antiferromagnetic", "kind_of_order_is_decided_in_this_method": true, "net_moment_μB_per_formula_unit": 0.0, "dimensions_of_bonding": 3, "is_polar": false, "nearest_neighbours_Å": {"Mn–Mn": 2.51, "Zr–Mn": 2.71, "Zr–Zr": 3.07}, "neighbours": {"Zr1": "6 Mn (2 at 2.71, 2 at 2.77 and 2 at 2.80 Å) and 6 Zr (2 at 3.07, 2 at 3.12 and 2 at 3.14 Å) [icosahedron]", "Zr2": "7 Zr at 3.07 to 3.32 Å and 9 Mn at 3.08 to 3.22 Å", "Zr3": "12 Mn at 2.95 to 3.19 Å and 4 Zr at 3.14 to 3.49 Å", "Mn1": "6 Mn (2 at 2.57, 2 at 2.64 and 2 at 2.66 Å) and 6 Zr (2 at 2.99, 2 at 3.15 and 2 at 3.19 Å) [icosahedron]", "Mn2, Mn3 and Mn4": "5 Mn at 2.51 to 2.80 Å and 7 Zr at 2.71 to 3.22 Å [icosahedron]"}, "lowest_mixture_of_other_formulas": [{"formula": "ZrMn2", "space_group": "P6_3/mmc", "share_of_atoms": 0.875, "formation_energy_eV_per_atom": -0.171, "structure_is_from": "the Materials Project"}, {"formula": "Zr", "share_of_atoms": 0.125}], "energy_above_that_mixture_meV_per_atom": 47}, "notes_on_the_results": {"notes": ["The crystal's relaxation began in space group P-3m1 with 12 atoms in the primitive cell, and didn't keep that symmetry.", "Another structure of this formula, one built by analogy with a form of Ti₅Mn₇, in space group P-3m1, lies 6 meV per atom above the crystal."]}, "run_times": {"relaxation_and_ground_state": ["The learned potential PET-OMat, first guess at the structure, which DFT may not use (12 atoms): 9 s on 4 vCPUs (AMD EPYC).", "r²SCAN single point, 3 runs (12 atoms, spin-polarised): from 43 s (192 k-points, light settings) to 5.2 min (75 k-points) on 4 vCPUs (Intel Xeon), summing to 7.0 min.", "r²SCAN relaxation, 10 runs (spin-polarised): from 11 s (12 atoms, 240 k-points, 3 steps) to 84 s (12 atoms, 240 k-points, 6 steps) on 16 vCPUs, summing to 8.3 min.", "r²SCAN single point, 6 runs (12 atoms, spin-polarised, light settings): from 24 s (196 k-points) to 40 s (240 k-points) on 4 vCPUs (Intel Xeon), summing to 3.0 min.", "r²SCAN single point, 32 runs (spin-polarised): from 7 s (12 atoms, 196 k-points, light settings) to 2.1 min (24 atoms, 144 k-points, light settings) on 16 vCPUs, summing to 20 min.", "r²SCAN single point with band energies, 2 runs (24 atoms, 288 k-points, bands at 157 k-points, spin-polarised): 2.4 to 5.4 min each on 16 vCPUs.", "Together these used 10 vCPU-hours."]}}